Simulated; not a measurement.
{"series": "A radical breaks one of a surface atom's bonds (the etchant: Cl; the surface: Si₀.₅Ge₀.₅(100)-(2×1), with one Cl on each dimer atom; the site: 2; the atom's end groups at first: Cl; the atom that the radical attacks: the reacting one; the kind of bond: one to the solid; the earlier steps' gas: Cl₂)", "what_changes": "the number of earlier steps on that atom, and where an atom has unlike bonds the one that breaks", "about": "These values are gathered from the members' own records, and the series may have further members that aren't given here. A pair of members is compared in the methods that have both. The methods disagree on it if two put it in opposite orders, each by more than any stated margin, and it's otherwise too close to tell if one is within that margin. Signs are counted likewise. A percentage is null where the mean size is within the margin. Agreement between methods doesn't show that they're right.", "quantities": [{"quantity": "the adsorption energy, in eV", "methods_and_checks": [{"for": ["0, (*Si)₂(*SiCl)GeCl, bond to *Si (a back bond)", "0, (*Si)₂(*SiCl)GeCl, bond to *SiCl (a dimer bond)", "1, (*Si)₂GeCl₂, bond to *Si (a back bond)"], "about": "Plane-wave PAW DFT on slabs in the DFT code, with no zero-point terms. A learned potential proposed the structures, r²SCAN+rVV10 converged them, and any other method is a single point on those. For five abstractions of H from silanes and germane by H or Br atoms in the gas, whose measured activation energies are 0.03 to 0.22 eV, r²SCAN+rVV10 and HSE06-D3(BJ) gave no barrier, and CCSD(T) on r²SCAN+rVV10's paths was 67% too low, so all missed our mark. The highest step of one atom's removal didn't predict the measured activation energies of eight whole etches of Si and SiO₂, and missed our mark. Three of those, all by halogens or their atoms, had a stage for which no path to a stable product was found, and the other five were off by 0.8 eV on average (about 80%). RPBE has no dispersion term, so can put a state that dispersion binds, as it does a large adsorbed molecule, far too high. The methods' agreement is therefore also counted without it."}, {"for": ["2, (*Si)GeCl₃, bond to *Si (a back bond)"], "about": "Plane-wave PAW DFT on slabs in the DFT code, with no zero-point terms. A learned potential proposed the structures, r²SCAN+rVV10 converged them, and any other method is a single point on those. For five abstractions of H from silanes and germane by H or Br atoms in the gas, whose measured activation energies are 0.03 to 0.22 eV, r²SCAN+rVV10 and HSE06-D3(BJ) gave no barrier, and CCSD(T) on r²SCAN+rVV10's paths was 67% too low, so all missed our mark. The highest step of one atom's removal didn't predict the measured activation energies of eight whole etches of Si and SiO₂, and missed our mark. Three of those, all by halogens or their atoms, had a stage for which no path to a stable product was found, and the other five were off by 0.8 eV on average (about 80%). RPBE has no dispersion term, so can put a state that dispersion binds, as it does a large adsorbed molecule, far too high. The methods' agreement is therefore also counted without it. A value “on a cluster” is a hybrid's on the slab, corrected to the named method on a cluster that is cut from it, and so isn't independent of that hybrid's."}], "members": [{"member": "0, (*Si)₂(*SiCl)GeCl, bond to *Si (a back bond)", "note": "Its own record lists a doubt. A search for the etchant's first reaction there has a record of its own.", "r²SCAN+rVV10": -0.31, "HSE06-D3(BJ)": -0.23, "rev-vdW-DF2": -0.43, "RPBE": -0.11}, {"member": "0, (*Si)₂(*SiCl)GeCl, bond to *SiCl (a dimer bond)", "note": "Its own record lists a doubt. A search for the etchant's first reaction there has a record of its own. One of its states has partly filled levels, and so no true spin state.", "r²SCAN+rVV10": -0.31, "HSE06-D3(BJ)": -0.23, "rev-vdW-DF2": -0.43, "RPBE": -0.13}, {"member": "1, (*Si)₂GeCl₂, bond to *Si (a back bond)", "note": "Its own record lists a doubt. One of its states has partly filled levels, and so no true spin state. Its layer is crowded, and the value includes that strain or its relief.", "r²SCAN+rVV10": -0.29, "HSE06-D3(BJ)": -0.22, "rev-vdW-DF2": -0.41, "RPBE": -0.12}, {"member": "2, (*Si)GeCl₃, bond to *Si (a back bond)", "note": "Its own record lists a doubt. Earlier steps left its group in a pit, and the value includes the relief of any strain there. Its layer is crowded, and the value includes that strain or its relief.", "r²SCAN+rVV10": -0.37, "CCSD(T) on a cluster": -0.12, "HSE06-D3(BJ)": -0.29, "rev-vdW-DF2": -0.46, "RPBE": -0.12, "ωB97M-V on a cluster": -0.2}], "agreement": {"margin": 0.03, "all methods but RPBE and CCSD(T) on a cluster and ωB97M-V on a cluster": {"on_each_member's_sign": {"agree": 4, "disagree": 0}, "on_each_pair's_order": {"agree": 1, "disagree": 0, "too_close_to_tell": 5}}, "all methods": {"on_each_member's_sign": {"agree": 4, "disagree": 0}, "on_each_pair's_order": {"agree": 0, "disagree": 0, "too_close_to_tell": 6}}, "HSE06-D3(BJ) against r²SCAN+rVV10": {"on_each_member's_sign": {"agree": 4, "disagree": 0}, "on_each_pair's_order": {"agree": 3, "disagree": 0, "too_close_to_tell": 3}, "mean_difference": 0.0775, "mean_absolute_difference_as_percent_of_the_mean_size": 24.2, "mean_absolute_difference_in_changes_between_members_as_percent_of_their_mean_size": 12.5}, "rev-vdW-DF2 against r²SCAN+rVV10": {"on_each_member's_sign": {"agree": 4, "disagree": 0}, "on_each_pair's_order": {"agree": 1, "disagree": 0, "too_close_to_tell": 5}, "mean_difference": -0.113, "mean_absolute_difference_as_percent_of_the_mean_size": 35.2, "mean_absolute_difference_in_changes_between_members_as_percent_of_their_mean_size": 37.5}, "RPBE against r²SCAN+rVV10": {"on_each_member's_sign": {"agree": 4, "disagree": 0}, "on_each_pair's_order": {"agree": 0, "disagree": 0, "too_close_to_tell": 6}, "mean_difference": 0.2, "mean_absolute_difference_as_percent_of_the_mean_size": 62.5, "mean_absolute_difference_in_changes_between_members_as_percent_of_their_mean_size": 108.3}}}, {"quantity": "the reaction energy, in eV", "methods_and_checks": [{"for": ["0, (*Si)₂(*SiCl)GeCl, bond to *Si (a back bond)", "0, (*Si)₂(*SiCl)GeCl, bond to *SiCl (a dimer bond)", "1, (*Si)₂GeCl₂, bond to *Si (a back bond)"], "about": "Plane-wave PAW DFT on slabs in the DFT code, with no zero-point terms. A learned potential proposed the structures, r²SCAN+rVV10 converged them, and any other method is a single point on those. For five abstractions of H from silanes and germane by H or Br atoms in the gas, whose measured activation energies are 0.03 to 0.22 eV, r²SCAN+rVV10 and HSE06-D3(BJ) gave no barrier, and CCSD(T) on r²SCAN+rVV10's paths was 67% too low, so all missed our mark. The highest step of one atom's removal didn't predict the measured activation energies of eight whole etches of Si and SiO₂, and missed our mark. Three of those, all by halogens or their atoms, had a stage for which no path to a stable product was found, and the other five were off by 0.8 eV on average (about 80%). RPBE has no dispersion term, so can put a state that dispersion binds, as it does a large adsorbed molecule, far too high. The methods' agreement is therefore also counted without it."}, {"for": ["2, (*Si)GeCl₃, bond to *Si (a back bond)"], "about": "Plane-wave PAW DFT on slabs in the DFT code, with no zero-point terms. A learned potential proposed the structures, r²SCAN+rVV10 converged them, and any other method is a single point on those. For five abstractions of H from silanes and germane by H or Br atoms in the gas, whose measured activation energies are 0.03 to 0.22 eV, r²SCAN+rVV10 and HSE06-D3(BJ) gave no barrier, and CCSD(T) on r²SCAN+rVV10's paths was 67% too low, so all missed our mark. The highest step of one atom's removal didn't predict the measured activation energies of eight whole etches of Si and SiO₂, and missed our mark. Three of those, all by halogens or their atoms, had a stage for which no path to a stable product was found, and the other five were off by 0.8 eV on average (about 80%). RPBE has no dispersion term, so can put a state that dispersion binds, as it does a large adsorbed molecule, far too high. The methods' agreement is therefore also counted without it. A value “on a cluster” is a hybrid's on the slab, corrected to the named method on a cluster that is cut from it, and so isn't independent of that hybrid's."}], "members": [{"member": "0, (*Si)₂(*SiCl)GeCl, bond to *Si (a back bond)", "note": "Its own record lists a doubt. A search for the etchant's first reaction there has a record of its own.", "r²SCAN+rVV10": -1.29, "HSE06-D3(BJ)": -1.22, "rev-vdW-DF2": -1.33, "RPBE": -0.59}, {"member": "0, (*Si)₂(*SiCl)GeCl, bond to *SiCl (a dimer bond)", "note": "In its only product the radical lies nearer the bond's other atom, so its value isn't this step's. A search for the etchant's first reaction there has a record of its own. One of its states has partly filled levels, and so no true spin state."}, {"member": "1, (*Si)₂GeCl₂, bond to *Si (a back bond)", "note": "Its own record lists a doubt. One of its states has partly filled levels, and so no true spin state. Its layer is crowded, and the value includes that strain or its relief. It's to the lowest product found, which is at another bond or site than the path. The path's own is -2.05 eV in r²SCAN+rVV10.", "r²SCAN+rVV10": -2.26, "HSE06-D3(BJ)": -2.2, "rev-vdW-DF2": -2.11, "RPBE": -1.6}, {"member": "2, (*Si)GeCl₃, bond to *Si (a back bond)", "note": "Its own record lists a doubt. Earlier steps left its group in a pit, and the value includes the relief of any strain there. Its layer is crowded, and the value includes that strain or its relief.", "r²SCAN+rVV10": -3.32, "HSE06-D3(BJ)": -3.14, "rev-vdW-DF2": -3.19, "RPBE": -4.85}], "agreement": {"margin": 0.03, "all methods but RPBE": {"on_each_member's_sign": {"agree": 3, "disagree": 0}, "on_each_pair's_order": {"agree": 3, "disagree": 0}}, "all methods": {"on_each_member's_sign": {"agree": 3, "disagree": 0}, "on_each_pair's_order": {"agree": 3, "disagree": 0}}, "HSE06-D3(BJ) against r²SCAN+rVV10": {"on_each_member's_sign": {"agree": 3, "disagree": 0}, "on_each_pair's_order": {"agree": 3, "disagree": 0}, "mean_difference": 0.103, "mean_absolute_difference_as_percent_of_the_mean_size": 4.5, "mean_absolute_difference_in_changes_between_members_as_percent_of_their_mean_size": 5.9}, "rev-vdW-DF2 against r²SCAN+rVV10": {"on_each_member's_sign": {"agree": 3, "disagree": 0}, "on_each_pair's_order": {"agree": 3, "disagree": 0}, "mean_difference": 0.08, "mean_absolute_difference_as_percent_of_the_mean_size": 4.7, "mean_absolute_difference_in_changes_between_members_as_percent_of_their_mean_size": 9.4}, "RPBE against r²SCAN+rVV10": {"on_each_member's_sign": {"agree": 3, "disagree": 0}, "on_each_pair's_order": {"agree": 3, "disagree": 0}, "mean_difference": -0.0567, "mean_absolute_difference_as_percent_of_the_mean_size": 42.1, "mean_absolute_difference_in_changes_between_members_as_percent_of_their_mean_size": 109.9}}}]}